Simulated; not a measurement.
{"formula": "Mn2B3", "space_group": "Cmcm", "property": "plasma frequency and Fermi velocity", "method": {"name": "r²SCAN", "program": "The DFT code and BoltzTraP2 26.3.1", "known_error": "In our tests on 28 metals, its plasma frequencies missed the measured ones by 13% in the median and were mostly too high, most of all in the magnets Fe and FeSn, at 1.7 and 2.6 times the measured."}, "notes": ["BoltzTraP2 interpolated the bands from 949 irreducible k-points. The sums over the Fermi surface are at 300 K, without spin–orbit coupling. The plasma frequency is Drude's, unscreened. All electrons are taken to have one mean free path λ, which isn't calculated. Correlations that make electrons heavier are left out.", "These are the figures of the magnetic order that is given, and can change much with that order.", "The remaining notes are on the crystal's structure and ground state.", "r²SCAN can give a metal moments that are too large, or that the real one lacks, and can choose the wrong order."], "caution": "The crystal's structure or ground state is in some doubt; see the notes after the results.", "structure": {"cell": {"a": 2.989, "b": 18.257, "c": 2.992}, "sites": [["Mn", "4c", 0, 0.0708, 0.25], ["Mn", "4c", 0, 0.7951, 0.25], ["B", "4c", 0, 0.3808, 0.25], ["B", "4c", 0, 0.4759, 0.25], ["B", "4c", 0, 0.6704, 0.25]], "relaxed_in": "r²SCAN", "starting_structure": "a calculated one from the Open Quantum Materials Database"}, "values": {"plasma_frequency_eV": 2.84, "rms_fermi_velocity_1e5_m_per_s": 2.36, "resistivity_times_mean_free_path_1e-16_ohm_m2": 15.6, "lowest_plasma_frequency_eV": 2.45, "highest_plasma_frequency_eV": 3.1, "resistivity_times_mean_free_path_along_best_axis_1e-16_ohm_m2": 13.3, "resistivity_times_mean_free_path_along_worst_axis_1e-16_ohm_m2": 19.9}, "ground_state": {"method": "r²SCAN", "program": "dft", "energy_above_hull_meV_per_atom": 36, "magnetic_order": "antiferromagnetic", "kind_of_order_is_decided_in_this_method": false}, "notes_on_the_results": {"notes": ["The plasma frequency is 3.10 eV along a, 2.92 along c and 2.45 along b, with a root mean square of 2.84. On their own k-mesh, these sums have 0.45 states per eV and atom at the Fermi level.", "The resistivity times λ is 13.3 × 10⁻¹⁶ Ω m² along a, 14.9 along c and 19.9 along b, with a harmonic mean of 15.6.", "The remaining notes are on the crystal's structure and ground state.", "The magnetic order is undecided, since the lowest states are too close to rank with confidence.", "In its magnetic order, a distortion shifts atoms by up to 0.02 Å, which is averaged out in the structure that is given."]}, "run_times": {"this_property": ["r²SCAN single point with band energies, 6 runs (20 atoms, 616 k-points, spin-polarised): from 26 s (bands at 131 k-points) to 43 s (bands at 320 k-points) on 16 vCPUs (AMD EPYC), summing to 3.5 min.", "BoltzTraP2, band interpolation and Boltzmann transport, 3 runs (20 atoms, 12 bands): from 4 s (131 irreducible k-points) to 6 s (949 irreducible k-points) on 4 vCPUs (Intel Xeon), summing to 15 s.", "Together these used 56 vCPU-minutes."]}}